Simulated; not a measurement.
{"material": "amorphous Ga₁O₁.₂₉N₀.₁₄ on monolayer WS₂", "family": "amorphous insulators on monolayer channels", "design": {"channel": "WS2", "host": "Ga", "guest": null, "share": 0.3, "nitrogen": 0.1}, "what": "band alignment of amorphous Ga₁O₁.₂₉N₀.₁₄ and monolayer WS₂, as the mean of 16 stacks", "method": "A stack is periodic, with one perfect trigonal prismatic sheet of 12 formula units between the two faces of a film of the insulator. The film was melted and quenched alone by the learned potential PET-MAD, with every mass set to 25 u, and four hydrogens on each face, which extra anions balance (two H₂O in an oxide). Restraints kept it within 21 Å, the anions apart, and each hydrogen on an anion near its face. That potential, with D3's dispersion, laid the sheet on the film and set the stack's height. Then r²SCAN+rVV10 relaxed its atoms for up to about eight steps at Γ, and r²SCAN at one other k-point lined up the sheet and the film's middle by the potentials at their atoms. The insulator's edges are medians over 6 cells of the glass alone, which PET-MAD quenched and r²SCAN relaxed. They are from PBE0 with 1/ε∞ of exact exchange, in one snapshot of PET-MAD's zero-point and 300 K vibrations. The sheet is cut from the 2H crystal, as r²SCAN+rVV10 relaxes that. Its edges are the free sheet's in HSE06, each moved as spin–orbit coupling moves r²SCAN's. The code is our DFT code, but for the crystal, the spin–orbit shifts and the glass's ε∞, which are VASP's. The optical permittivity is from r²SCAN in VASP.", "check_against_measurements": {"summary": "This method failed its check, against 20 barriers for holes by photoemission on MoS₂ and WS₂ of one or more layers. A change of insulator was 1.31 eV off (root mean square), where 0.5 was allowed and predicting no change gives 1.28. The values were 1.0 eV off, and the worst, one each of TiO₂ and ZnO, 2.5 eV. Three changes of channel on silica were 0.95 eV off, against 0.57. Six conduction edges by internal photoemission were from 0.4 eV too low to 1.4 eV too high. These figures are from before hydrogen was tethered to the anions in the melt. The channel's gap, which the barrier for electrons subtracts, is unchecked, as are the density, the permittivity and the bonds.", "properties": {}}, "caveats": ["The barriers rest on the dipoles of the film's faces, which the potential and the assumed amount of hydrogen set, and the standard errors leave that out. The potential feels no long-range field, and nothing keeps a film unpolarised. So a stack's barriers are for the film's middle, between faces whose own can differ by 2 eV. An insulator that is grown on a sheet may meet it quite differently, and its screening of the sheet's gap isn't included.", "A stack has a gap if r²SCAN gives it over 0.3 eV at its one k-point. The others are averaged in, and the mean is unsound if they are the majority.", "By our own rule, a cell is partly crystallised if its cations' strongest Bragg peak is over half a perfect crystal's. Glassy ones have 0.15 to 0.4 of it, and some lie between.", "The hybrid's gaps of these glasses can miss those of real films by about 2 eV either way. Silica's is 9.9 eV against a measured 8.9 (Afanas'ev and Stesmans, 2000).", "The quick quench leaves defects in some films, such as molecules of water, or silicon with under four anions."], "percent_of_stacks_with_a_gap": 93.75, "channel_gap_ev": 2.09, "values": {"electron_barrier_ev": -0.213, "hole_barrier_ev": 2.412, "insulator_gap_ev": 4.289, "density_g_cm3": 5.039, "optical_permittivity": 3.616}, "standard_errors_of_sampling": {"electron_barrier_ev": 0.11, "hole_barrier_ev": 0.125, "insulator_gap_ev": 0.096, "density_g_cm3": 0.043, "optical_permittivity": 0.036}, "standard_deviation_between_stacks_ev": 0.423, "with_the_glass_edges_from": {"r2scan": {"electron_barrier_ev": -0.877, "hole_barrier_ev": 1.25}, "hse06": {"electron_barrier_ev": -0.534, "hole_barrier_ev": 1.997}, "dielectric_dependent_pbe0_at_rest": {"electron_barrier_ev": -0.115, "hole_barrier_ev": 2.544}}, "partly_crystallised_but_counted_with_the_rest": {"stacks": "0 of 16", "cells_of_the_glass": "0 of 6"}, "estimate_for_four_sheets": {"how": "No such stack was calculated. Four free sheets' edges are placed by the potentials at their outermost sheet's atoms, in the monolayer's line-up. They are from a 6×6 k-mesh, which can widen the gap by about 0.1 eV.", "electron_barrier_ev": -0.178, "hole_barrier_ev": 2.793, "channel_gap_ev": 1.674}, "definitions": "The barrier for holes is the channel's valence edge less the insulator's, and that for electrons is the insulator's conduction edge less the channel's. By our own rule, the glass's valence edge passes over one filled level for every 20 anions, which in oxides usually puts it 0.2 to 0.7 eV under the highest, and with nitrogen can put it further. Its conduction edge passes over up to as many empty levels that are spread over fewer than ten atoms.", "run_times": ["r²SCAN and HSE06 on the channel in our DFT code, 2 runs (3 to 12 atoms): 22 to 28 s each on 16 vCPUs (AMD EPYC, Intel Xeon).", "melt, quench and vibrations of the glass with PET-MAD, 6 runs (124 atoms): 2,705 to 3,780 s each on 4 vCPUs (AMD EPYC).", "r²SCAN relaxation of the glass in our DFT code, 6 runs (124 atoms): 162 to 2,187 s each on 16 vCPUs (AMD EPYC, Intel Xeon).", "levels of the glass in our DFT code, once with HSE06 and twice with dielectric-dependent PBE0, 6 runs (124 atoms): 413 to 1,172 s each on 16 vCPUs (AMD EPYC, Intel Xeon).", "melt and quench of the film with PET-MAD, 16 runs (150 atoms): 1,989 to 5,674 s each on 4 vCPUs (AMD EPYC).", "relaxation of the sheet on the film with PET-MAD and D3, 16 runs (186 atoms): 515 to 1,269 s each on 4 vCPUs (AMD EPYC).", "r²SCAN+rVV10 relaxation of the stack in our DFT code, 16 runs (186 atoms): 65 to 136 s each on 16 vCPUs (AMD EPYC, Intel Xeon)."]}